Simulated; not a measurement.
{"formula": "EuCuTeF", "space_group": "P4/nmm", "property": "magnetic ordering temperature, exchange couplings and magnons", "method": {"name": "r²SCAN+U (U = 5.4 eV on Eu) linear response, with a classical Monte Carlo", "program": "The DFT code and UppASD 6.0.2", "known_error": "It gave 0.5 to 2.9 times the measured one, and came within a quarter for none."}, "notes": ["These values belong to the calculated collinear order, which may well not be the real one, and another order would have others.", "The spins are turned slightly, with all the electrons free to relax, and the energy is mapped on E = −Σ J e·e over pairs of unit vectors, so a positive J favours parallel spins.", "The model leaves out anisotropy, which can hold a collinear order against a small gain.", "The Curie–Weiss temperature is much rougher than an ordering temperature, and can have the wrong sign where couplings compete.", "A coupling's neighbours are the number of such pairs that an atom of its first site has, on average.", "With the same couplings, quantum spins S would have mean-field and Curie–Weiss temperatures (S + 1)/S times as large as these classical ones.", "The model leaves out the spins' dipolar energy, which matters where they order at a few kelvin.", "With a U the couplings and magnons may still be too strong. Classical spins order too low, which can hide that in the temperature.", "The values leave out spin–orbit coupling.", "The remaining notes are on the crystal's structure and ground state.", "r²SCAN can make the volume of a compound of divalent Eu 5% too small.", "r²SCAN puts europium's filled 4f states too high, so the real gap may be much wider than r²SCAN's.", "With spin–orbit coupling a gap in r²SCAN is usually too narrow, so it needn't be nearer the real one than the gap without.", "r²SCAN can choose the wrong magnetic order, or give one to a crystal that really has none."], "caution": "Some of these results are doubtful; see the notes after them.", "values": {"curie_temperature_K": null, "mean_field_temperature_K": null, "curie_weiss_temperature_K": -3.7, "model_keeps_the_order": false, "magnon_bandwidth_meV": null, "mean_spins_with_what_they_induce_μB": {"Eu": 7.0}, "chief_couplings": [{"pair": "Eu–Eu", "distance_Å": 4.06, "neighbours": 4, "J_meV": -0.06}, {"pair": "Eu–Eu", "distance_Å": 4.21, "neighbours": 4, "J_meV": -0.17}, {"pair": "Eu–Eu", "distance_Å": 9.22, "neighbours": 8, "J_meV": 0.02}, {"pair": "Eu–Eu", "distance_Å": 10.97, "neighbours": 4, "J_meV": -0.08}]}, "structure": {"origin_choice": 2, "cell": {"a": 4.205, "c": 9.148}, "sites": [["Eu", "2c", 0.25, 0.25, 0.3493], ["Cu", "2a", 0.75, 0.25, 0], ["Te", "2c", 0.25, 0.25, 0.8232], ["F", "2b", 0.75, 0.25, 0.5]], "relaxed_in": "r²SCAN", "starting_structure": "a calculated one from the Materials Project"}, "ground_state": {"method": "r²SCAN", "program": "dft", "energy_above_hull_meV_per_atom": 37, "magnetic_order": "ferromagnetic", "kind_of_order_is_decided_in_this_method": false}, "notes_on_the_results": {"notes": ["Europium's couplings are weak, so they can be sensitive to the PAW data, to the U, and to the orbitals on which that acts, which here are orthogonalised pseudo-atomic ones.", "In this calculation it is an insulator.", "All of one atom's couplings add up to: Eu −0.94 meV. The model fades them out between 7 and 14 Å, and each sum is of the faded ones, though the chief couplings are given whole.", "Cooled in UppASD, the model ends in a spiral or canted state, 0.82 meV per spin below this order. In that state the Eu–Eu pairs at 4.06 Å that are parallel in this order have a mean cosine of 0.00, and the Eu–Eu pairs at 4.21 Å that are parallel in this order have a mean cosine of −1.00.", "In a classical Monte Carlo (UppASD) the cooled state orders at 1.2 K, against 2.7 K in mean field. Since that state isn't the collinear order that was calculated, neither of its temperatures is given as a value. Couplings from small turns may not hold so far from the calculated order, so they suggest only that turning some spins would lower it. In one direction its order has next to no stiffness, since its layers or chains are hardly coupled or since couplings cancel, and a lone layer or chain of such spins never quite orders. So the Monte Carlo's figure is only an estimate: the temperature at which the order spreads across the finite sample that was simulated, or across one of its layers. Whether and where the real crystal orders would depend on its anisotropy and on quantum fluctuations, which are left out.", "The response is on a k-mesh of 128 points, with a smearing of 0.05 eV.", "The remaining notes are on the crystal's structure and ground state.", "Going by its formulas, the lowest mixture of competing phases holds more trivalent Eu than the crystal does. r²SCAN binds that ion too weakly, and so puts the crystal too low against that mixture.", "The magnetic order is undecided, since the lowest states are too close to rank with confidence.", "The gap depends on the order: in r²SCAN and on the same k-points, another state, with opposed spins and no net moment, has a gap that is 0.06 eV wider."]}, "run_times": {"this_property": ["r²SCAN+U single point (8 atoms, 100 k-points, spin-polarised, light settings): 15 s on 4 vCPUs (AMD EPYC).", "r²SCAN+U single point with exchange couplings (8 atoms, 128 k-points, spin-polarised): 6.1 min on 4 vCPUs (Intel Xeon).", "UppASD, classical Heisenberg Monte Carlo temperature scan with the model's ground state (2 spins and 154 couplings per cell, supercells of some thousands of spins): 6.7 min on 2 vCPUs (AMD EPYC).", "Together these used 39 vCPU-minutes."]}}